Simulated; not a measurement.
{"formula": "Ba2CeUO6", "space_group": "C2/m", "property": "magnetic ground state among collinear orders", "method": {"name": "r²SCAN+U (U = 1 eV on Ce and 1 eV on uranium)", "program": "dft", "known_error": "On oxides and halides of Ce and uranium we have tested it on only two measured magnets, which are too few to give its error."}, "notes": ["The moments are spins alone, and a site's is that within a sphere whose radius is about 0.4 of its atom's shortest bond.", "The values with spin–orbit coupling rest on a further run, with no atom moved and the spins started along c. All the others leave it out. A small change in Ce's spin doesn't show that the coupling matters little.", "The moments on uranium are the spins alone, without the orbital moment, which opposes the spin and is usually as large or larger. The real moments on uranium, and their order, may be quite different, or they may vanish.", "The electrons with a U may settle in several states, and this is the lowest that a search found in this cell. The moment on Ce is the spin alone, without the orbital moment, which opposes the spin and is usually larger.", "In our tests on UO₂, CeO₂ and CeF₃, the gap in r²SCAN+U was about 1 to 3 eV too narrow (against the measured gaps in Chen and Kaltsoyannis, J. Phys. Chem. C 126, 11426, 2022; Lukens et al., Chemical Science, 2023; and Itoh et al., Journal of Luminescence, 2009).", "With spin–orbit coupling a gap in r²SCAN+U is usually too narrow, so it needn't be nearer the real one than the gap without."], "caution": "Some of these results are doubtful; see the notes after them.", "structure": {"cell": {"a": 10.81, "b": 6.254, "c": 6.317, "beta": 125.32}, "sites": [["Ba", "4i", 0.2489, 0, 0.7374], ["Ce", "2a", 0, 0, 0], ["U", "2d", 0, 0.5, 0.5], ["O", "4i", 0.2639, 0, 0.1745], ["O", "8j", 0.0508, 0.2596, 0.3144]], "relaxed_in": "r²SCAN+U (U = 1 eV on Ce and 1 eV on uranium)", "starting_structure": "a guess, made by putting other elements into another crystal's structure, and relaxing or resizing it with learned potentials"}, "values": {"magnetic_order": "ferrimagnetic", "kind_of_order_is_decided_in_this_method": true, "net_moment_μB_per_formula_unit": 0.0, "site_moments_μB": {"Ce": 0.94, "U": -0.91}, "with_spin_orbit": {"sizes_of_spin_moments_μB": {"Ce": 0.93, "U": 0.85}}, "without_it_on_the_same_k_points": {"sizes_of_spin_moments_μB": {"Ce": 0.94, "U": 0.91}}, "list_of_orders": [{"order": "the ground state's order (spins opposed in none of the U–U pairs at 6.25 Å, none at 6.28 Å and all of the Ce–U pairs at 4.41 Å)", "energy_meV_per_magnetic_atom": -3.0}, {"order": "spins opposed in 2/3 of the U–U pairs at 6.25 Å, all at 6.28 Å and none of the Ce–U pairs at 4.41 Å", "energy_meV_per_magnetic_atom": -2.1}, {"order": "spins opposed in 2/3 of the U–U pairs at 6.25 Å, half at 6.28 Å and all of the Ce–U pairs at 4.41 Å", "energy_meV_per_magnetic_atom": -2.0}, {"order": "parallel spins", "energy_meV_per_magnetic_atom": 0}]}, "ground_state": {"method": "r²SCAN+U", "program": "dft", "energy_above_hull_meV_per_atom": 0}, "notes_on_the_results": {"notes": ["By their coarse meshes of k-points, the list's energies can be several meV off.", "The crystal's relaxation began in space group P-1 with 10 atoms in the primitive cell, and ended within 0.03 Å of the higher symmetry of space group C2/m.", "Spins are opposed in all of the Ce–U pairs at 4.41 Å and in all at 4.44 Å.", "This is the lowest state found from ten collinear starts. The list's distances and energies, per Ce or U atom, are from rougher runs with fewer k-points, on the structure relaxed from parallel spins. With the two compared states relaxed and with the full k-points, this state lies 3.0 meV per Ce or U atom below parallel spins. The list leaves out further states, from −1.7 up."]}}